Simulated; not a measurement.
{"formula": "CoNiCuAl", "space_group": "F-43m", "property": "magnetic moments under pressure", "method": {"name": "r²SCAN, from cells of slightly less and more volume with the shape and atoms relaxed, at 0 K", "program": "dft", "known_error": "In our tests of r²SCAN on three strongly magnetic metals, the net moment's fall with pressure was within 12% of the measured one in two of them, but three times too small in YFe₂, and in 29 crystals whose d ln m/d ln V was 1 or more, another meta-GGA found no magnetic order in half, and typically differed by a factor of two in the rest."}, "notes": ["The remaining notes are on the crystal's structure and ground state.", "r²SCAN puts the magnetic metals Cr, Fe and Co too low in energy beside many of their compounds, so one that has been made can seem unstable, most of all where that element is among its competing phases.", "r²SCAN can give a metal moments that are too large, or that the real one lacks, and can choose the wrong order."], "structure": {"cell": {"a": 5.683}, "sites": [["Co", "4a", 0, 0, 0], ["Ni", "4b", 0.5, 0.5, 0.5], ["Cu", "4c", 0.25, 0.25, 0.25], ["Al", "4d", 0.75, 0.75, 0.75]], "relaxed_in": "r²SCAN", "starting_structure": "a calculated one from the Alexandria database"}, "values": {"log_moment_slope_with_log_volume": 1.58, "hydrostatic_bulk_modulus_GPa": 163}, "ground_state": {"method": "r²SCAN", "program": "dft", "energy_above_hull_meV_per_atom": 108, "magnetic_order": "antiferromagnetic"}, "notes_on_the_results": {"notes": ["With 2% less and more volume (steps of 0.02 in ln V), and the shape and atoms relaxed, in the same magnetic order, the pressure changes by +3.41 and −3.12 GPa, which is a bulk modulus of 163 GPa.", "The integral of the spin density's size, which is 0.43 μB per atom, changes by −3.28% when squeezed and by +3.04% when stretched, so d ln m/d ln V is 1.58."]}, "run_times": {"this_property": ["r²SCAN relaxation in a fixed cell, 5 runs (8 atoms, 864 k-points, spin-polarised): from 15 s (1 step) to 23 s (4 steps) on 16 vCPUs (Intel Xeon), summing to 96 s."]}}